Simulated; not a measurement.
{"formula": "Sc5TiPd6", "space_group": "Immm", "property": "electric field gradients and quadrupole couplings", "method": {"name": "r²SCAN", "program": "dft", "known_error": "In our tests on 74 crystals, 83 quadrupole couplings of various elements lay typically 10% from the measured ones, and within 25% four times in five, though small ones can be far off."}, "caution": "Some of these results are doubtful; see the notes after them.", "values": {"sites": null}, "structure": {"cell": {"a": 4.618, "b": 6.567, "c": 13.898}, "sites": [["Sc", "2a", 0, 0, 0], ["Sc", "4i", 0, 0, 0.3309], ["Sc", "4j", 0.5, 0, 0.1656], ["Ti", "2d", 0.5, 0, 0.5], ["Pd", "4h", 0, 0.2319, 0.5], ["Pd", "8l", 0, 0.2603, 0.1582]], "relaxed_in": "r²SCAN", "starting_structure": "a calculated one from the Alexandria database"}, "ground_state": {"method": "r²SCAN", "program": "dft", "energy_above_hull_meV_per_atom": 29, "magnetic_order": "none"}, "notes_on_the_results": {"notes": ["The gradients are for atoms at rest. Vzz is the tensor's principal value of largest size, in 10²¹ V/m², and η its asymmetry. C_Q is the size of eQVzz/h, for ⁴⁵Sc, which has spin 7/2 and Q = −220 mb (Stone, IAEA, INDC(NDS)-0833, 2021). A site's number counts its element's sites in the structure's order. None is given as a value, since a gradient at Sc didn't settle.", "At Sc1, Vzz = −1.12 along b and η = 0.81, so ⁴⁵Sc has C_Q = 5.93 MHz and its highest NQR line at 1.18 MHz.", "At Sc2, Vzz = −0.57 along a and η = 0.79, so ⁴⁵Sc has C_Q = 3.01 MHz and its highest NQR line at 0.602 MHz. A coarser mesh of k-points changes it by 9%.", "The gradient at Sc3 didn't settle, since its Vzz of about +0.09 changes by 0.05 on a coarser mesh of k-points.", "Vzz at other sites: Ti −0.40, Pd1 +1.82 (with η = 0.84, so of unsure sign), Pd2 −1.28.", "At another element's site that isn't called unsure, a coarser mesh of k-points may change the gradient by up to a quarter, or by 0.04 × 10²¹ V/m² where it is small."]}, "run_times": {"this_property": ["r²SCAN single point with electric field gradients, 2 runs (12 atoms): 12 s (432 k-points) and 19 s (960 k-points) on 16 vCPUs (AMD EPYC)."]}}